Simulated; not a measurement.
{"formula": "Bi2(SO4)3", "space_group": "R-3", "property": "Seebeck coefficient against doping and temperature", "of": {"carriers": "electrons"}, "method": {"name": "Boltzmann equation at a constant relaxation time, on r²SCAN's bands with spin–orbit coupling", "program": "The DFT code and BoltzTraP2 26.3.1", "known_error": "In our only tests with gaps over 1 eV in r²SCAN, on three oxides and TiCoSb, whose gaps reach 2.2 eV, it fell short of all 14 measured coefficients, typically by a third. Our checks add no k-points between the lines that a note describes, so a value can occasionally be off by several times what they show, above all where many bands cross near an edge, as in a supercell."}, "notes": ["Each mass is that of one parabolic band with as many electrons and the same conductivity or Seebeck coefficient.", "The values without an axis are for grains of all orientations side by side.", "While one sign of carrier conducts, the coefficient depends on how the relaxation time changes with energy, and not on its length. The second set of values has scattering in proportion to the density of states, which in doped crystals missed measurements by more, nearly always falling short, and sometimes had the wrong sign.", "The highest power factor is sought among the dopings of 10¹⁷ to 10²¹ per cm³ that give the coefficient the carriers' own sign, and leave the Fermi level within 0.5 eV of the gap.", "Doping only moves the Fermi level in the static crystal's bands, which is crude at 10²¹ per cm³. Phonon drag and polarons are left out, and whether the crystal can be so doped or so heated isn't calculated.", "The remaining notes are on the crystal's structure and ground state.", "With spin–orbit coupling a gap in r²SCAN is usually too narrow, so it needn't be nearer the real one than the gap without."], "values": {"net_doping_per_cm3": [1e+18, 1e+19, 1e+20, 1e+21], "seebeck_coefficient_microvolt_per_K": {"300 K": [-659, -461, -263, -65], "600 K": [-704, -506, -306, -101], "900 K": [-728, -530, -331, -126]}, "seebeck_coefficient_with_scattering_by_density_of_states_microvolt_per_K": {"300 K": [-618, -420, -223, -29], "600 K": [-674, -476, -277, -73], "900 K": [-705, -507, -308, -104]}, "seebeck_coefficient_by_axis_microvolt_per_K": {"a": {"300 K": [-658, -460, -263, -66], "600 K": [-703, -504, -305, -98], "900 K": [-726, -527, -328, -122]}, "c": {"300 K": [-660, -462, -264, -63], "600 K": [-707, -509, -310, -107], "900 K": [-734, -536, -337, -134]}}, "conductivity_over_relaxation_time_1e18_per_ohm_m_s": {"300 K": [0.0062, 0.061, 0.6, 4.6], "600 K": [0.0038, 0.038, 0.37, 2.8], "900 K": [0.0025, 0.025, 0.25, 2.0]}, "conductivity_over_relaxation_time_by_axis_1e18_per_ohm_m_s": {"a": {"300 K": [0.0064, 0.064, 0.63, 4.8], "600 K": [0.004, 0.04, 0.39, 2.9], "900 K": [0.0026, 0.026, 0.26, 2.0]}, "c": {"300 K": [0.0056, 0.056, 0.55, 4.1], "600 K": [0.0035, 0.035, 0.34, 2.6], "900 K": [0.0024, 0.024, 0.23, 1.9]}}, "fermi_level_above_the_conduction_band_bottom_eV": {"300 K": [-0.14, -0.08, -0.02, 0.07], "600 K": [-0.34, -0.22, -0.1, 0.04], "900 K": [-0.55, -0.38, -0.19, 0.0]}, "conductivity_mass_in_electron_masses": {"300 K": [4.6, 4.6, 4.7, 6.2], "600 K": [7.3, 7.4, 7.5, 10], "900 K": [11, 11, 11, 14]}, "seebeck_mass_in_electron_masses": {"300 K": [3.6, 3.6, 3.5, 2.2], "600 K": [2.6, 2.5, 2.5, 1.8], "900 K": [2.1, 2.1, 2.0, 1.6]}, "highest_power_factor_over_relaxation_time_1e10_W_per_m_K2_s": {"300 K": 5.0, "600 K": 4.7, "900 K": 4.0}, "doping_at_that_power_factor_per_cm3": {"300 K": 3e+20, "600 K": 3e+20, "900 K": 4e+20}, "seebeck_coefficient_at_that_power_factor_microvolt_per_K": {"300 K": -181, "600 K": -199, "900 K": -203}, "gap_of_these_bands_eV": 3.77}, "structure": {"cell": {"a": 9.114, "c": 24.011}, "sites": [["Bi", "6c", 0, 0, 0.1417], ["Bi", "6c", 0, 0, 0.3501], ["S", "18f", 0.0068, 0.2849, 0.7489], ["O", "18f", 0.006, 0.787, 0.1949], ["O", "18f", 0.0263, 0.2213, 0.0848], ["O", "18f", 0.0662, 0.4971, 0.0619], ["O", "18f", 0.091, 0.2215, 0.7105]], "relaxed_in": "r²SCAN", "starting_structure": "a calculated one from the Alexandria database"}, "ground_state": {"method": "r²SCAN", "program": "dft", "energy_above_hull_meV_per_atom": 25, "magnetic_order": "none"}, "notes_on_the_results": {"notes": ["The bands have a gap of 3.77 eV, against a gap of 5.05 eV without spin–orbit coupling.", "Within 0.3 eV of their bottom, the conduction bands have minima at Γ (one valley), at Γ (one valley, 0.16 eV higher) and at the zone-boundary point k = (0, 0, 1.5) (one valley, 0.18 eV higher). Here k is in the reciprocal axes of the conventional cell. Valleys with a barrier of under 15 meV between them count as one. Where two bands cross, the interpolation can make the crossing look like a valley.", "The sums count the calculated bands' states within 1.2 eV of the band edges, with BoltzTraP2's limit on the Fermi function's argument (fd._FD_XMAX) set to 60. For the second set, our script finds the mean squared velocity at each energy in bins of 0.005 meV, on up to eight randomly shifted k-meshes.", "BoltzTraP2 interpolated the bands from 114 k-points that symmetry leaves distinct, and misses further points near the edges by about 1 meV. The crystal's lattice planes lie up to 8.0 Å apart, so each k-point near a band edge was put on a line of 16 across the zone, at right angles to those planes. As a check, the sums were repeated with lines of half as many, and with a Fourier series that is smoother from one line to the next, each time with other random shifts. That changes the given tables of Seebeck coefficients and conductivities by 2% or less, with a coefficient's size taken as at least 86 μV/K and at most 500.", "The remaining notes are on the crystal's structure and ground state.", "The crystal lies 25 meV per atom above another structure of this formula, one from the Materials Project in space group C2/c.", "Without spin–orbit coupling, a wide gap in r²SCAN of an oxide of Bi is typically within about 10% of the measured edge of absorption."]}, "run_times": {"this_property": ["r²SCAN+SOC single point with band energies, 2 runs (34 atoms, 16 k-points): 26 s (bands at 14 k-points) and 3.0 min (bands at 53 k-points) on 16 vCPUs (Intel Xeon).", "r²SCAN+SOC single point with band energies (34 atoms, 16 k-points, bands at 77 k-points): 7.8 min on 16 vCPUs (Intel Xeon).", "BoltzTraP2, band interpolation and Boltzmann transport, 3 runs (34 atoms, 22 bands): from 15 s to 19 s (both of those: 114 irreducible k-points) on 4 vCPUs (AMD EPYC), summing to 50 s.", "BoltzTraP2, band interpolation and search for valleys (34 atoms, 22 bands, 43 irreducible k-points): 2 s on 4 vCPUs (AMD EPYC).", "Together these used 3.1 vCPU-hours."]}}